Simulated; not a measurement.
{"formula": "La3Mg3Pd2In", "space_group": "P-62m", "property": "Bader charges", "method": {"name": "r²SCAN, with Bader's analysis of the density", "program": "our DFT code", "known_error": "In our tests on over 100 crystals, our DFT code's and VASP's mean charges of an element differed by 0.01 e in the median, and by about 0.3 e at most, in perchlorates, where our DFT code's match a calculation with all the electrons."}, "notes": ["A Bader charge is not an oxidation state: in a salt it's usually smaller, and in an alloy it also counts how the atoms share the space.", "Our own script averages the atoms' charges, and gives any maximum of the density on a bond between two like atoms of a non-metal or metalloid to those atoms.", "Electrons between the atoms, as in an electride, count as an atom's unless the density has a maximum there."], "values": {"mean_charges_e": {"La": 1.26, "Mg": 1.24, "Pd": -2.3, "In": -2.91}, "mean_basin_volumes_Å3": {"La": 25.4, "Mg": 9.6, "Pd": 36.9, "In": 48.3}}, "structure": {"cell": {"a": 7.645, "c": 4.485}, "sites": [["La", "3f", 0.4308, 0, 0], ["Mg", "3g", 0.7545, 0, 0.5], ["Pd", "2d", "1/3", "2/3", 0.5], ["In", "1a", 0, 0, 0]], "relaxed_in": "r²SCAN", "starting_structure": "a calculated one from the Open Quantum Materials Database"}, "ground_state": {"method": "r²SCAN", "program": "our DFT code", "energy_above_hull_meV_per_atom": 53, "magnetic_order": "none"}, "run_times": {"this_property": ["Our DFT code, r²SCAN single point with Bader charges (9 atoms, 539 k-points): 32 s on 4 vCPUs (AMD EPYC)."]}}